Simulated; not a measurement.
{"formula": "Ni6GaSb", "space_group": "P4/mmm", "property": "Mössbauer parameters", "of": {"nucleus": "121Sb"}, "method": {"name": "r²SCAN", "program": "dft", "known_error": "In our tests its isomer shifts missed 16 measured ones by 0.5 mm/s on average, and its quadrupole couplings missed 83 measured ones of various elements, three of them Sb's, by 10% in the median."}, "notes": ["The parameters are for atoms at rest. Velocities are for the γ ray of 37.13 keV. The coupling is eQVzz, for the ground level's tabulated quadrupole moment Q of −543 mb (Stone, IAEA, INDC(NDS)-0833, 2021).", "The hyperfine field rests on the calculated magnetic order, leaves out its orbital and dipolar parts, and isn't given as a value. At Sb in Pd₂MnSb it was 15% too large (Phys. Rev. C 13, OSTI 7362589).", "The isomer shift is against InSb, from the density at the nucleus by a straight line that is fitted to the measured shifts of 16 sites. In our tests that line put InSb itself at +0.47 mm/s, and not at zero. How well it ranks similar crystals hasn't been tested.", "Spin–orbit coupling is left out, which can move the gradients at and beside Sb. In our tests it moved some heavy elements' by next to nothing, and Bi's in Bi₂Se₃ by over half.", "The gradients are those of the magnetic state, whose order, uneven filling of the orbitals or slight distortion can give a site a gradient or an asymmetry that the structure's symmetry forbids."], "caution": "The crystal's structure or ground state is in some doubt; see the notes after the results.", "values": {"sites": {"Sb": {"isomer_shift_mm_per_s": 2.74, "quadrupole_coupling_mm_per_s": -1.43, "Vzz_1e21_V_per_m2": 3.26, "asymmetry": 0, "Vzz_axis": "along c", "contact_hyperfine_field_T": null}}}, "structure": {"cell": {"a": 3.623, "c": 7.188}, "sites": [["Ni", "1a", 0, 0, 0], ["Ni", "1b", 0, 0, 0.5], ["Ni", "4i", 0, 0.5, 0.2397], ["Ga", "1c", 0.5, 0.5, 0], ["Sb", "1d", 0.5, 0.5, 0.5]], "relaxed_in": "r²SCAN", "starting_structure": "a calculated one from the Alexandria database"}, "ground_state": {"method": "r²SCAN", "program": "dft", "energy_above_hull_meV_per_atom": 6, "magnetic_order": "antiferromagnetic", "kind_of_order_is_decided_in_this_method": false}, "notes_on_the_results": {"notes": ["At Sb the calculation gives a contact hyperfine field of zero.", "By Löwdin's projections, Sb's valence shell holds 1.61 s and 3.53 p electrons, of which the p orbital along the axis of Vzz holds 1.15 electrons, and the two across it 1.19 each on average. These counts move charge from anions to cations, so they compare only between sites with like neighbours, and to about 0.03 electron. In our tests an imbalance of under 0.2 electron followed the gradient poorly. In a few test crystals an s electron was worth about −19 mm/s of shift, and a p electron +1.", "The remaining notes are on the crystal's structure and ground state.", "The magnetic order is undecided, since the lowest states are too close to rank with confidence. DFT often gives a metal weak moments that the real one lacks, so this one's may not be real."]}, "run_times": {"this_property": ["r²SCAN single point with electric field gradients, 2 runs (16 atoms, spin-polarised): 38 s (484 k-points) and 54 s (972 k-points) on 16 vCPUs (AMD EPYC).", "r²SCAN single point (16 atoms, 484 k-points, spin-polarised): 38 s on 16 vCPUs (AMD EPYC).", "Together these used 35 vCPU-minutes."]}}